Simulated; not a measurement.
{"formula": "Bi12SnO20", "space_group": "I23", "property": "surface energy and band edges", "of": {"face": "(3 1 0)", "termination": "Bi (out of Bi2O4), with half a plane of O at 0.35 Å, O at 1.09 Å, 2 O at 1.26 Å, half a plane of O at 1.38 Å, BiO4 (out of Bi2O4) at 1.78 Å and Bi2O at 2.05 Å beneath it as cut"}, "method": {"name": "r²SCAN on a slab, with HSE06 for the band edges that are marked so", "program": "dft", "known_error": "In our tests on ten faces, ionisation energies were on average 0.4 eV off in HSE06 and 0.8 in r²SCAN, and up to 1.1 and 1.7 too low (MgO), and seven faces' affinities 0.3 and 0.4 eV off on average, and up to 0.9 and 1.2; the surface energy is untested."}, "notes": ["The cut isn't flat, but goes round some atoms.", "The cut breaks 12.0 Bi–O (2.07 to 2.60 Å) bonds per nm², for the two new faces together.", "The slab is bare and stoichiometric. A learned potential (PET-OMat) chose its cut and starting positions, from which r²SCAN relaxed it, with its middle held. A reconstruction may have been missed.", "The remaining notes are on the crystal's structure and ground state.", "With spin–orbit coupling a gap in r²SCAN is usually too narrow, so it needn't be nearer the real one than the gap without."], "caution": "Some of these results are doubtful; see the notes after them.", "structure": {"cell": {"a": 10.26}, "sites": [["Bi", "24f", 0.0153, 0.1767, 0.3198], ["Sn", "2a", 0, 0, 0], ["O", "8c", 0.1888, 0.1888, 0.1888], ["O", "8c", 0.3894, 0.3894, 0.3894], ["O", "24f", 0.0119, 0.3661, 0.7455]], "relaxed_in": "r²SCAN", "starting_structure": "a calculated one from the Materials Cloud three-dimensional crystals database, as copied in the data set Massive Atomic Diversity", "slab": {"atoms": 198, "thickness_A": 19.5, "surface_cell": {"a": 10.26, "b": 17.01, "gamma": 107.5}}}, "values": {"surface_energy_J_per_m2": 0.55, "ionisation_energy_eV": 5.34, "electron_affinity_eV": 2.48, "ionisation_energy_hse06_eV": 5.77, "electron_affinity_hse06_eV": 2.26, "gap_at_face_eV": 2.85, "tensile_surface_stress_averaged_over_directions_N_per_m": 0.2, "outer_atoms_move_out_from_slab_middle_A": {"Bi": -0.14}}, "ground_state": {"method": "r²SCAN", "program": "dft", "energy_above_hull_meV_per_atom": 16, "magnetic_order": "none"}, "notes_on_the_results": {"notes": ["The surface energy isn't converged with thickness: a thinner slab gives 0.63 J/m².", "The gap at the face isn't converged with thickness: a thinner slab's is at most 2.53 eV.", "The surface stress isn't converged with thickness: a thinner slab gives 0.4 N/m.", "The values leave out spin–orbit coupling, which takes the crystal's gap from 2.85 to 2.57 eV, and can move both band edges.", "Another cut of this face, which the learned potential puts about as low or lower, wasn't calculated to the end or failed a check.", "The remaining notes are on the crystal's structure and ground state.", "The ground state's band edges weren't searched for again with spin–orbit coupling, so its gap with that may be too wide.", "Without spin–orbit coupling, a wide gap in r²SCAN of an oxide of Bi is typically within about 10% of the measured edge of absorption."]}, "run_times": {"this_property": ["The learned potential PET-OMat, first guess at the structure, which DFT may not use (33 atoms): 13 s on 4 vCPUs (AMD EPYC).", "The learned potential PET-OMat, screening and relaxations of candidate slabs, 7 runs: from 17 s (at most 128 atoms) to 7.8 min (at most 200 atoms, 6 faces) on 16 vCPUs (AMD EPYC), summing to 24 min.", "r²SCAN single point, 16 runs: from 19 s (66 atoms, 4 k-points, cell with vacuum) to 15 min (165 atoms, 28 k-points, cell with vacuum) on 16 vCPUs (AMD EPYC), summing to 51 min.", "r²SCAN single point, 4 runs (33 atoms): from 37 s (32 k-points) to 63 s (36 k-points) on 4 vCPUs (AMD EPYC), summing to 3.2 min.", "r²SCAN relaxation in a fixed cell, 8 runs (cell with vacuum): from 25 s (66 atoms, 4 k-points, 6 steps) to 4.0 min (198 atoms, 2 k-points, 9 steps) on 16 vCPUs (AMD EPYC), summing to 15 min.", "r²SCAN single point with band energies, 4 runs (cell with vacuum): from 2.1 min (99 atoms, 4 k-points, bands at 12 k-points) to 8.0 min (198 atoms, 4 k-points, bands at 10 k-points) on 16 vCPUs (AMD EPYC), summing to 19 min.", "r²SCAN single point with band energies (33 atoms, 3×3×3 k-mesh, bands at 1 k-point): 14 s on 4 vCPUs (AMD EPYC).", "HSE06 single point with band energies (33 atoms, 3×3×3 k-mesh, bands at 1 k-point): 80 s on 16 vCPUs (AMD EPYC).", "HSE06 single point, 2 runs (66 atoms, 4 k-points, cell with vacuum): 26 to 74 min each on 16 vCPUs (AMD EPYC).", "HSE06 single point (132 atoms, 2 k-points, cell with vacuum): 82 min on 32 vCPUs (Intel Xeon).", "Together these used 100 vCPU-hours.", "These runs were for 6 cuts of its faces together."]}}